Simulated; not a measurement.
{"material": "amorphous Hf₅₀Ta₅₀ oxide", "family": "optical oxide films and glasses", "design": {"base": "Ta", "second": "Hf", "second_percent": 50, "third": null, "third_percent": 0, "fourth": null, "fourth_percent": 0}, "nominal_atomic_percent": {"Hf": 15.38, "O": 69.23, "Ta": 15.38}, "method": "One cell of this glass, which learned potentials quenched from the melt and DFT then relaxed. One cell's values scatter about the glass's. Springs kept the hot anions from pairing. So fast a quench leaves more disorder than a real glass has, and the composition may really crystallise or unmix. VASP then calculated the cells in r²SCAN+rVV10 at one k-point, without spin. A cell counts as relaxed if no force is over 0.15 eV/Å. A learned potential proposes how the ions follow a strain or a field, and directions in which it slides are pinned. That can leave one cell's modulus a fifth too high. The moduli are Voigt's averages, an upper bound. Neighbours are counted within 1.32 times the cation's usual distance to its three nearest anions, and their means are over the cations. The mean bond length averages each kind of bond's median. The formation energy is from the elements' crystals and molecules, whose runs had their own cutoff and k-meshes, with no correction. The electrons' responses are plain r²SCAN's. The spectrum is of independent electrons on a finer mesh, with the empty bands raised by HSE06's shift. Tauc's line is fitted where α is 30,000 to 200,000 per cm, and no gap is given where it ends well below the cells' lowest transitions. The index is at 633 nm, from ε∞ in a finite field, with that spectrum's dispersion.", "check_against_measurements": {"summary": "Against measurements on dense films and bulk glasses of oxides and oxynitrides, this method's mean error, and its root-mean-square error in a change, were: density 1% low and 5% (45 cases); Young's modulus 18% low and 21% (29 cases); index 1% high and 3% (34 cases); dielectric constant κ 3% low and 37% (76 cases); Tauc gap 13% low and 23% (31 cases, and 1 with no value). Over amorphous materials of all sorts, they were 1% high and 2% for 50 bond lengths, and 1% high and 13% for 53 coordination numbers. No formation energy or thermal conductivity was compared.", "properties": {"density": {"bar": "met", "least_change_taken_as_resolved": "12%"}, "Young's modulus": {"bar": "missed, with an error in a change of 21% (23% among films), against a bar of 11% and 64% for predicting no change", "least_change_taken_as_resolved": "26%"}, "refractive index": {"bar": "missed, with an error in a change of 4.1% among films, against a bar of 3.5% and 19% for predicting no change", "least_change_taken_as_resolved": "7%"}, "dielectric constant κ": {"bar": "missed, with an error in a change of 37% (45% among films), against a bar of 15% and 90% for predicting no change", "least_change_taken_as_resolved": "57%"}, "Tauc gap": {"bar": "missed, with an error in a change of 23%, against a bar of 9% and 39% for predicting no change", "least_change_taken_as_resolved": "26%"}, "mean bond length": {"bar": "missed, with an error in a change of 2.7% among films, against a bar of 2% and 22% for predicting no change", "least_change_taken_as_resolved": "4%"}, "mean coordination number": {"bar": "missed, with an error in a change of 13% (15% among films), against a bar of 10% and 69% for predicting no change", "least_change_taken_as_resolved": "17%"}}}, "atoms_in_the_cell": {"Hf": 16, "O": 72, "Ta": 16}, "density_g_per_cm3": 9.029, "youngs_modulus_gpa": 153.758, "mean_coordination": 6.406, "mean_bond_length_angstrom": 2.061, "formation_energy_ev_per_atom": -3.362, "static_dielectric_constant": 22.78, "refractive_index": 2.173, "tauc_gap_ev": 4.585, "bulk_modulus_gpa": 139.59, "shear_modulus_gpa": 58.4, "electronic_dielectric_constant": 4.548, "hse06_gap_between_levels_at_gamma_ev": 4.599, "failures": [], "structure_from_the_learned_potential": {"cubic_cell_side_angstrom": 10.945, "positions_angstrom": {"Hf": [[8.689, 3.386, 5.854], [6.223, 9.163, 9.046], [6.111, 2.914, 3.622], [10.579, 8.815, 3.555], [10.384, 0.403, 5.969], [6.342, 5.607, 10.519], [7.895, 1.001, 8.085], [9.356, 3.631, 1.246], [9.745, 9.551, 9.204], [2.707, 10.016, 5.576], [2.268, 10.157, 9.058], [8.705, 0.751, 3.076], [3.647, 4.708, 4.397], [7.097, 6.207, 7.556], [7.017, 6.382, 3.577], [10.044, 5.426, 8.917]], "O": [[3.258, 10.855, 7.322], [2.798, 4.499, 6.329], [4.564, 0.155, 5.137], [7.474, 8.273, 7.499], [10.347, 8.057, 5.721], [1.504, 0.961, 2.724], [0.462, 3.571, 8.216], [7.736, 3.997, 4.165], [2.049, 6.834, 1.151], [6.816, 2.138, 6.542], [0.603, 9.783, 7.799], [5.948, 8.083, 3.451], [6.755, 1.006, 3.811], [0.357, 9.918, 10.496], [5.967, 0.054, 7.73], [0.604, 5.905, 7.419], [8.595, 7.932, 3.609], [2.568, 2.423, 1.034], [4.694, 2.869, 4.984], [7.814, 10.345, 9.326], [1.961, 7.916, 9.117], [9.298, 1.632, 4.79], [5.257, 2.864, 1.829], [1.664, 1.176, 9.158], [9.423, 1.998, 7.169], [8.719, 8.582, 10.672], [7.408, 4.178, 0.591], [7.398, 2.242, 9.528], [9.276, 10.13, 4.568], [5.133, 3.576, 10.447], [9.043, 10.224, 7.071], [6.82, 9.682, 5.311], [7.082, 6.781, 1.403], [9.983, 7.946, 1.654], [0.767, 7.014, 3.276], [10.13, 10.478, 2.158], [3.973, 8.423, 1.444], [6.064, 4.727, 8.591], [1.812, 3.438, 4.296], [3.468, 5.836, 8.587], [10.086, 7.658, 8.474], [1.398, 9.274, 2.403], [5.494, 0.761, 10.878], [9.955, 3.721, 10.243], [0.211, 1.623, 0.478], [8.178, 5.943, 9.486], [0.298, 6.19, 10.5], [10.275, 2.488, 2.701], [2.282, 4.453, 10.405], [4.261, 5.887, 0.17], [7.432, 10.035, 2.417], [1.044, 1.728, 6.244], [5.306, 5.493, 6.326], [6.249, 9.103, 0.213], [2.291, 8.222, 6.29], [9.328, 5.46, 2.059], [9.829, 0.774, 9.21], [10.503, 4.131, 5.473], [5.976, 7.179, 9.157], [4.27, 9.599, 9.531], [3.272, 6.601, 4.013], [8.655, 4.887, 7.259], [5.499, 5.049, 3.53], [4.21, 2.61, 7.687], [4.813, 10.838, 2.277], [3.06, 4.41, 2.465], [0.512, 4.361, 1.566], [7.557, 6.797, 5.536], [7.989, 1.942, 1.509], [2.662, 10.575, 0.27], [0.85, 10.237, 4.895], [3.666, 9.198, 3.965]], "Ta": [[7.97, 8.463, 1.385], [1.289, 2.842, 2.556], [0.9, 10.829, 1.211], [0.121, 2.095, 9.549], [0.059, 6.308, 1.57], [2.474, 6.346, 10.206], [5.684, 9.975, 3.74], [4.563, 10.071, 0.569], [5.057, 1.299, 6.619], [2.756, 7.871, 2.758], [8.315, 8.678, 5.74], [1.064, 3.572, 6.351], [0.678, 7.763, 7.209], [6.487, 2.324, 0.207], [4.396, 4.564, 7.645], [3.665, 3.874, 0.745]]}}, "structure_relaxed_by_dft": {"cubic_cell_side_angstrom": 10.828, "positions_angstrom": {"Hf": [[8.603, 3.266, 5.901], [6.074, 9.012, 8.917], [6.066, 2.869, 3.555], [10.477, 8.756, 3.51], [10.4, 0.282, 6.057], [6.324, 5.548, 10.427], [7.8, 0.897, 8.05], [9.273, 3.535, 1.269], [9.532, 9.335, 9.187], [2.746, 9.977, 5.438], [2.183, 10.114, 8.93], [8.72, 0.801, 3.16], [3.726, 4.729, 4.399], [7.011, 6.1, 7.425], [7.376, 5.957, 3.438], [9.946, 5.381, 8.787]], "O": [[3.238, 0.012, 7.203], [2.821, 4.505, 6.275], [4.515, 0.24, 5.018], [7.384, 8.131, 7.414], [10.254, 8.002, 5.639], [1.539, 0.968, 2.688], [0.444, 3.645, 8.133], [7.747, 3.92, 4.142], [1.982, 6.713, 1.189], [6.808, 2.119, 6.557], [0.549, 9.763, 7.624], [6.041, 8.188, 2.975], [6.756, 1.013, 3.888], [0.344, 9.727, 10.378], [5.902, 10.809, 7.609], [0.653, 5.817, 7.171], [8.483, 7.857, 3.562], [2.454, 2.451, 0.967], [4.719, 2.857, 4.982], [7.619, 10.164, 9.302], [1.879, 7.86, 8.934], [9.261, 1.577, 4.963], [5.148, 2.776, 1.803], [1.483, 1.21, 9.011], [9.475, 2.02, 7.391], [8.513, 8.372, 10.599], [7.361, 4.109, 0.659], [7.402, 2.231, 9.465], [9.174, 10.03, 4.559], [5.124, 3.575, 10.341], [8.864, 10.091, 7.021], [6.654, 9.447, 5.23], [7.014, 6.578, 1.359], [9.82, 7.849, 1.641], [0.761, 6.958, 3.288], [10.036, 10.395, 2.167], [3.815, 8.367, 1.301], [6.054, 4.608, 8.465], [1.869, 3.445, 4.303], [3.452, 5.819, 8.519], [9.997, 7.52, 8.332], [1.377, 9.196, 2.332], [5.405, 0.766, 10.639], [9.791, 3.707, 10.128], [0.02, 1.61, 0.415], [8.095, 5.867, 9.402], [0.281, 6.16, 10.406], [10.175, 2.411, 2.763], [2.227, 4.428, 10.265], [4.182, 5.827, 0.223], [7.418, 10.101, 2.346], [1.045, 1.754, 6.215], [5.264, 5.431, 6.231], [6.103, 8.989, 0.225], [2.341, 8.197, 6.196], [9.15, 5.358, 2.271], [9.594, 0.588, 9.228], [10.362, 4.08, 5.354], [5.861, 7.037, 9.037], [4.139, 9.487, 9.376], [3.271, 6.561, 3.991], [8.616, 4.833, 7.196], [5.585, 4.982, 3.454], [4.136, 2.572, 7.67], [4.716, 0.002, 2.201], [3.062, 4.345, 2.475], [0.438, 4.32, 1.59], [7.544, 6.623, 5.416], [7.882, 1.918, 1.58], [2.584, 10.604, 0.189], [0.87, 10.149, 4.79], [3.712, 9.109, 3.875]], "Ta": [[7.693, 8.377, 1.455], [1.331, 2.839, 2.566], [0.819, 10.803, 1.128], [10.716, 2.098, 9.27], [0.036, 6.273, 1.592], [2.415, 6.297, 10.105], [5.721, 9.941, 3.589], [4.441, 10.028, 0.524], [4.973, 1.276, 6.564], [2.726, 7.827, 2.721], [8.212, 8.541, 5.652], [1.06, 3.621, 6.253], [0.745, 7.673, 7.102], [6.438, 2.277, 0.217], [4.357, 4.504, 7.6], [3.64, 3.87, 0.734]]}}, "run_times": ["melt and quench on the learned potential PET-MAD-S 1.6, 6 runs (104 atoms): 3,476 to 8,407 s each on 4 vCPUs (AMD EPYC, Intel Xeon).", "r²SCAN+rVV10 relaxation in VASP, 6 runs (104 atoms): 441 to 1,203 s each on 16 vCPUs (AMD EPYC, Intel Xeon).", "r²SCAN response to a field in VASP, 4 runs (104 atoms): 1,028 to 2,195 s each on 16 vCPUs (AMD EPYC, Intel Xeon).", "r²SCAN+rVV10 force constants in VASP, 4 runs (104 atoms): 610 to 829 s each on 16 vCPUs (AMD EPYC, Intel Xeon).", "r²SCAN+rVV10 elastic constants in VASP, 6 runs (104 atoms): 744 to 1,402 s each on 16 vCPUs (AMD EPYC, Intel Xeon).", "HSE06 levels in VASP, 4 runs (104 atoms): 183 to 385 s each on 16 vCPUs (AMD EPYC, Intel Xeon).", "r²SCAN optical spectrum in VASP, 4 runs (104 atoms): 587 to 793 s each on 16 vCPUs (AMD EPYC, Intel Xeon)."]}